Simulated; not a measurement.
{"formula": "BaAgInF6", "space_group": "P312", "property": "Bader charges", "method": {"name": "r²SCAN, with Bader's analysis of the density", "program": "our DFT code", "known_error": "In our tests on over 100 crystals, our DFT code's and VASP's mean charges of an element differed by 0.01 e in the median, and by about 0.3 e at most, in perchlorates, where our DFT code's match a calculation with all the electrons."}, "notes": ["A Bader charge is not an oxidation state: in a salt it's usually smaller, and in an alloy it also counts how the atoms share the space.", "Our own script averages the atoms' charges, and gives any maximum of the density on a bond between two like atoms of a non-metal or metalloid to those atoms.", "The remaining notes are on the crystal's structure and ground state.", "r²SCAN puts Cu's and Ag's filled d levels too high, so such a compound's gap is typically 1 to 2 eV too narrow, and can close."], "values": {"mean_charges_e": {"Ag": 0.78, "Ba": 1.77, "In": 2.19, "F": -0.79}, "mean_basin_volumes_Å3": {"Ag": 20.7, "Ba": 27.0, "In": 11.1, "F": 17.2}}, "structure": {"cell": {"a": 5.957, "c": 5.416}, "sites": [["Ag", "1a", 0, 0, 0], ["Ba", "1d", "1/3", "2/3", 0.5], ["In", "1e", "2/3", "1/3", 0], ["F", "6l", 0.3793, 0.0431, 0.7828]], "relaxed_in": "r²SCAN", "starting_structure": "a calculated one from the Alexandria database"}, "ground_state": {"method": "r²SCAN", "program": "our DFT code", "energy_above_hull_meV_per_atom": 64, "magnetic_order": "none"}, "notes_on_the_results": {"notes": ["The basins leave out 3% of the cell, where the density is under 0.001 electrons per bohr³."]}, "run_times": {"this_property": ["Our DFT code, r²SCAN single point with Bader charges (9 atoms, 7×7×7 k-mesh): 20 s on 4 vCPUs (AMD EPYC)."]}}